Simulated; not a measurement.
{"formula": "Fe6Ga2N", "space_group": "P4/mmm", "property": "magnetic ground state among collinear orders", "method": {"name": "r²SCAN", "program": "dft", "known_error": "On metals of V to Ni other than oxides and halides in our tests, it told rightly whether a magnet has a net moment or is an antiferromagnet in 82 of 96, made strong magnets' net moments 14% too large on average, and gave moments to 13 of 22 that have no magnetic order. Its competing phases and elements may have used any of our builds. Put on one zero, their energies agreed within 0.13 meV per atom in nine of ten, but about one magnetic run in fifty ended in another state."}, "notes": ["The moments are spins alone, and a site's is that within a sphere whose radius is about 0.4 of its atom's shortest bond.", "A label such as Fe1 counts that element's sites, in the structure's order.", "The polarisation is averaged over about 0.1 eV.", "Moments that are too large can reverse the polarisation's sign, as they do in iron.", "In our tests r²SCAN made most magnetic metals' net moments too large, a few by over half. A weak moment can be several times too large, and even a large one may not be real.", "r²SCAN puts the magnetic metals Cr, Fe and Co too low in energy beside many of their compounds, so this crystal's energy above the hull may be too high."], "caution": "Some of these results are doubtful; see the notes after them.", "values": {"magnetic_order": "ferrimagnetic", "kind_of_order_is_decided_in_this_method": true, "net_moment_μB_per_formula_unit": 5.57, "magnetisation_T": 0.62, "site_moments_μB": {"Fe1": 2.72, "Fe2": -2.23, "Fe3": 2.47, "Ga": -0.04, "N": -0.04}, "spin_polarisation_at_fermi_level_percent": 11, "list_of_orders": [{"order": "the ground state's order (spins opposed in none of the Fe1–Fe3 pairs at 2.49 Å, none of the Fe2–Fe2 pairs at 2.71 Å, all of the Fe2–Fe3 pairs at 2.74 Å, all of the Fe1–Fe2 pairs at 3.54 Å, none of the bridged Fe2–Fe2 pairs at 3.83 Å and none of the Fe3–Fe3 pairs at 3.92 Å)", "energy_meV_per_magnetic_atom": -46}, {"order": "spins opposed in none of the Fe1–Fe3 pairs at 2.49 Å, all of the Fe2–Fe2 pairs at 2.71 Å, half of the Fe2–Fe3 pairs at 2.74 Å, half of the Fe1–Fe2 pairs at 3.54 Å, none of the bridged Fe2–Fe2 pairs at 3.83 Å and none of the Fe3–Fe3 pairs at 3.92 Å", "energy_meV_per_magnetic_atom": -35}, {"order": "spins opposed in none of the Fe1–Fe3 pairs at 2.49 Å, all of the Fe2–Fe2 pairs at 2.71 Å, half of the Fe2–Fe3 pairs at 2.74 Å, half of the Fe1–Fe2 pairs at 3.54 Å, none of the bridged Fe2–Fe2 pairs at 3.83 Å and all of the Fe3–Fe3 pairs at 3.92 Å", "energy_meV_per_magnetic_atom": -14.6}, {"order": "parallel spins", "energy_meV_per_magnetic_atom": 0}, {"order": "spins opposed in half of the Fe1–Fe3 pairs at 2.49 Å, half of the Fe2–Fe2 pairs at 2.71 Å, half of the Fe2–Fe3 pairs at 2.74 Å, none of the Fe1–Fe2 pairs at 3.54 Å, all of the bridged Fe2–Fe2 pairs at 3.83 Å and all of the Fe3–Fe3 pairs at 3.92 Å", "energy_meV_per_magnetic_atom": 132}]}, "structure": {"cell": {"a": 3.831, "c": 7.089}, "sites": [["Fe", "2e", 0, 0.5, 0.5], ["Fe", "2f", 0, 0.5, 0], ["Fe", "2g", 0, 0, 0.2762], ["Ga", "2h", 0.5, 0.5, 0.2603], ["N", "1a", 0, 0, 0]], "relaxed_in": "r²SCAN", "starting_structure": "a calculated one, made by putting other elements into a structure from the Materials Project or the Crystallography Open Database and relaxing it with the learned potential PET-OMat"}, "ground_state": {"method": "r²SCAN", "program": "dft", "energy_above_hull_meV_per_atom": 99}, "notes_on_the_results": {"notes": ["By their coarse meshes of k-points, the list's energies can be several meV off.", "Spins are parallel out to 2.71 Å, and opposed in all of the Fe2–Fe3 pairs at 2.74 Å and in none of the Fe3–Fe3 pairs at 3.17 Å. The pairs that N bridges at over 140° are Fe–N–Fe at 3.83 Å (180°) and 3.92 Å (180°), all parallel.", "This is the lowest state found from 43 collinear starts. The list's distances and energies, per Fe, are from rougher runs with fewer k-points, on one structure close to the final one. With the two compared states relaxed and with the full k-points, this state lies 31 meV per Fe below parallel spins. The list leaves out further states, from +128 up."]}}